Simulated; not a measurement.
{"formula": "Zr2RuGa3", "space_group": "P6_3/mmc", "property": "orbital make-up of the electronic states", "method": {"name": "r²SCAN, with Löwdin's projections of the states", "program": "our DFT code", "known_error": "In our tests on 61 crystals, our DFT code and VASP agreed within 0.05 eV on a centre and 1 point on a share nine times in ten, but another choice of orbitals often changes a share by 10 to 60% of itself, and typically moves a centre by 0.1 eV, or by 0.3 for an early metal's d and 0.7 for a metal's p."}, "notes": ["Our DFT code projects the states on free atoms' orbitals, made orthogonal by Löwdin's method, and our own script averages over energy, so counts and shares are approximate.", "A shell's centre is the mean energy of the middle 80% of its filled states, over all its element's atoms, and its marks are the means around their 10% and 90% points. Its count includes its share of the bonds, so a formally empty shell has one too.", "Energies are from the Fermi level, and states are counted down to −12 eV, or −17 for Zr 4d, Ga 4s and Ga 4p. A shell may have gaps between its marks, so its centre is a mean and needn't be a level. Weight in a distant band can pull a mark far out, and the centre too.", "Densities of states are of both spins, and are converged to about 5%, except beside narrow peaks and in dips. Those at the Fermi level are averaged over about 0.1 eV, so beside a steep edge they take in its tail.", "The rest of the states lies in shells that aren't named, such as most elements' outer s, or in no orbital, as between the atoms. Most metals' empty p shells aren't projected on, so their neighbours' counts and shares take in part of that weight."], "caution": "The crystal's structure or ground state is in some doubt; see the notes after the results.", "structure": {"cell": {"a": 5.243, "c": 8.412}, "sites": [["Zr", "4f", "1/3", "2/3", 0.0573], ["Ru", "2a", 0, 0, 0], ["Ga", "6h", 0.832, 0.664, 0.25]], "relaxed_in": "r²SCAN", "starting_structure": "a calculated one from the Alexandria database"}, "values": {"filled_shells": {"Zr 4d": {"electrons_per_atom": 3.0, "centre_eV": -2.02, "lower_mark_eV": -5.5, "upper_mark_eV": -0.3}, "Ru 4d": {"electrons_per_atom": 7.3, "centre_eV": -2.55, "lower_mark_eV": -4.5, "upper_mark_eV": -1.1}, "Ga 4s": {"electrons_per_atom": 1.0, "centre_eV": -7.35, "lower_mark_eV": -10.1, "upper_mark_eV": -3.1}, "Ga 4p": {"electrons_per_atom": 2.3, "centre_eV": -3.7, "lower_mark_eV": -8.2, "upper_mark_eV": -1.1}}, "states_at_the_fermi_level_per_eV_per_atom": 0.53, "mean_states_per_eV_per_atom_in_ranges_from_the_fermi_level": {"−1.5 to 0 eV": 0.6, "−0.3 to 0 eV": 0.48, "0 to 0.3 eV": 0.72, "0 to 1.5 eV": 0.56}, "shares_at_the_fermi_level_percent": {"Zr 4d": 61, "Ru 4d": 24, "Ga 4p": 9, "Ga 4s": 1, "the rest": 5}, "states_at_the_fermi_level_per_eV_per_atom_of_its_element": {"Zr 4d": 0.97, "Ru 4d": 0.75, "Ga 4s": 0.015, "Ga 4p": 0.097}}, "ground_state": {"method": "r²SCAN", "program": "our DFT code", "energy_above_hull_meV_per_atom": 26, "magnetic_order": "ferromagnetic"}, "notes_on_the_results": {"notes": ["Within 1.5 eV of the Fermi level the density of states, per eV and atom and averaged over about 0.1 eV, is highest (0.91) at +0.30 eV. It stays above half of that from −0.08 to +0.97 eV. Within 1.5 eV of the Fermi level it is lowest (0.36) at +1.45 eV.", "The remaining notes are on the crystal's structure and ground state.", "DFT often gives a metal weak moments that the real one lacks, so this one's may not be real."]}, "run_times": {"this_property": ["Our DFT code, r²SCAN single point with density of states (12 atoms, 320 k-points, 1,800-point k-mesh for the density of states, spin-polarised): 38 s on 16 vCPUs (AMD EPYC)."]}}